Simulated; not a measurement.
{"formula": "MoCrGaC", "space_group": "P6_3mc", "property": "orbital make-up of the electronic states", "method": {"name": "r²SCAN, with Löwdin's projections of the states", "program": "our DFT code", "known_error": "In our tests on 61 crystals, our DFT code and VASP agreed within 0.05 eV on a centre and 1 point on a share nine times in ten, but another choice of orbitals often changes a share by 10 to 60% of itself, and typically moves a centre by 0.1 eV, or by 0.3 for an early metal's d and 0.7 for a metal's p."}, "notes": ["Our DFT code projects the states on free atoms' orbitals, made orthogonal by Löwdin's method, and our own script averages over energy, so counts and shares are approximate.", "A shell's centre is the mean energy of the middle 80% of its filled states, over all its element's atoms, and its marks are the means around their 10% and 90% points. Its count includes its share of the bonds, so a formally empty shell has one too.", "Energies are from the Fermi level, and states are counted down to −17 eV. A shell may have gaps between its marks, so its centre is a mean and needn't be a level. Weight in a distant band can pull a mark far out, and the centre too.", "Densities of states are of both spins, and are converged to about 5%, except beside narrow peaks and in dips. Those at the Fermi level are averaged over about 0.1 eV, so beside a steep edge they take in its tail.", "The rest of the states lies in shells that aren't named, such as most elements' outer s, or in no orbital, as between the atoms. Most metals' empty p shells aren't projected on, so their neighbours' counts and shares take in part of that weight.", "The remaining notes are on the crystal's structure and ground state.", "r²SCAN puts the magnetic metals Cr, Fe and Co too low in energy beside many of their compounds, so one that has been made can seem unstable, most of all where that element is among its competing phases.", "r²SCAN can give a metal moments that are too large, or that the real one lacks, and can choose the wrong order."], "values": {"filled_shells": {"Mo 4d": {"electrons_per_atom": 5.1, "centre_eV": -3.26, "lower_mark_eV": -7.6, "upper_mark_eV": -0.5}, "Cr 3d": {"electrons_per_atom": 5.0, "centre_eV": -2.43, "lower_mark_eV": -6.1, "upper_mark_eV": -0.4}, "Ga 4s": {"electrons_per_atom": 1.1, "centre_eV": -6.47, "lower_mark_eV": -9.3, "upper_mark_eV": -2.9}, "Ga 4p": {"electrons_per_atom": 2.1, "centre_eV": -3.39, "lower_mark_eV": -7.9, "upper_mark_eV": -1.1}, "C 2p": {"electrons_per_atom": 3.2, "centre_eV": -4.92, "lower_mark_eV": -6.5, "upper_mark_eV": -2.7}}, "states_at_the_fermi_level_per_eV_per_atom": 0.36, "mean_states_per_eV_per_atom_in_ranges_from_the_fermi_level": {"−1.5 to 0 eV": 0.58, "−0.3 to 0 eV": 0.45, "0 to 0.3 eV": 0.32, "0 to 1.5 eV": 0.52}, "shares_at_the_fermi_level_percent": {"Mo 4d": 50, "Cr 3d": 41, "Ga 4p": 5, "C 2p": 3, "the rest": 2}, "states_at_the_fermi_level_per_eV_per_atom_of_its_element": {"Mo 4d": 0.72, "Cr 3d": 0.59, "Ga 4s": 0.002, "Ga 4p": 0.078, "C 2p": 0.036}}, "structure": {"cell": {"a": 3.004, "c": 12.967}, "sites": [["Mo", "2b", "1/3", "2/3", 0], ["Cr", "2b", "1/3", "2/3", 0.3278], ["Ga", "2b", "1/3", "2/3", 0.6651], ["C", "2a", 0, 0, 0.4046]], "relaxed_in": "r²SCAN", "starting_structure": "a calculated one from the Open Quantum Materials Database"}, "ground_state": {"method": "r²SCAN", "program": "our DFT code", "energy_above_hull_meV_per_atom": 3, "magnetic_order": "antiferromagnetic"}, "notes_on_the_results": {"notes": ["Within 1.5 eV of the Fermi level the density of states, per eV and atom and averaged over about 0.1 eV, is highest (1.18) at −0.40 eV. It stays above half of that from −0.68 to −0.23 eV. Within 1.5 eV of the Fermi level it is lowest (0.23) at +0.55 eV."]}, "run_times": {"this_property": ["Our DFT code, r²SCAN single point with density of states (8 atoms, 588 k-points, 3,125-point k-mesh for the density of states, spin-polarised): 46 s on 16 vCPUs (Intel Xeon)."]}}